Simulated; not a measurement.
{"formula": "Li4Tb3BiS8", "space_group": "R-3m", "property": "refractive index and optical absorption", "method": {"name": "r²SCAN by independent particles, moved to HSE06's gap, without excitons, local fields, phonons or spin–orbit coupling", "program": "our DFT code", "known_error": "We have no test with 4f electrons held in the core, and in our tests on 54 other crystals with direct gaps over 1.2 eV, it missed the refractive index measured below the gap by 3% on average."}, "notes": ["If p, d or f levels of Bi form a band edge, spin–orbit coupling mixes them, which can brighten a weak or forbidden transition, though not one that parity forbids, and can shrink the spread between polarisations. The 4f electrons of Tb are held in the core, so every transition from or to them is missing, and the real crystal can absorb light below these onsets.", "The onsets share the error of HSE06's gap. In our tests on six semiconductors with 4f electrons in the core, HSE06's gap was narrower than the measured one, mostly an edge of absorption, by 0.35 eV on average and by up to 0.6.", "The remaining notes are on the crystal's structure and ground state.", "Tb is calculated as trivalent, with its 4f electrons held in the core, so their moment and levels are left out. Its PAW file is pslibrary's, regenerated with an added f projector that was set by agreement with VASP.", "The gap in r²SCAN is usually too narrow, but the 4f levels that are left out, above all Pr's and Tb's, can really lie inside a wide gap, and make the real one narrower still.", "With spin–orbit coupling a gap in r²SCAN is usually too narrow, so it needn't be nearer the real one than the gap without.", "The ground state's values with spin–orbit coupling are our DFT code's without it, plus the changes that VASP finds in r²SCAN, since our DFT code can't add it with our PAW files that hold 4f electrons in the core."], "caution": "Some of these results are doubtful; see the notes after them.", "values": {"refractive_index_at_long_wavelengths": 2.47, "electronic_permittivity": 6.12, "refractive_index_at_589_nm": 2.62, "refractive_index_at_589_nm_by_polarisation": {"across c": 2.67, "along c": 2.53}, "birefringence_at_long_wavelengths": 0.112, "birefringence_at_589_nm": 0.139, "abbe_number": 13, "onset_of_direct_absorption_at_1_per_μm_eV": 3.44, "onset_above_band_gap_eV": 0.66, "onset_of_direct_absorption_at_10_per_μm_eV": 4.0, "direct_absorption_at_589_nm_per_μm": 0, "efficiency_of_an_ideal_solar_cell_0.5_μm_thick_by_direct_absorption_percent": 1.3}, "structure": {"cell": {"a": 7.882, "c": 18.612}, "sites": [["Li", "3a", 0, 0, 0], ["Li", "9e", 0.5, 0, 0], ["Tb", "9d", 0.5, 0, 0.5], ["Bi", "3b", 0, 0, 0.5], ["S", "6c", 0, 0, 0.2497], ["S", "18h", 0.1641, 0.8359, 0.0821]], "relaxed_in": "r²SCAN", "starting_structure": "a calculated one from the Alexandria database"}, "ground_state": {"method": "r²SCAN", "program": "our DFT code", "energy_above_hull_meV_per_atom": 2, "magnetic_order_without_4f_moments": "none"}, "notes_on_the_results": {"notes": ["Every transition is moved up by 0.54 eV, which makes the least direct gap 3.20 eV, as in HSE06. The band gap in HSE06 is 2.77 eV, and without phonons nothing is absorbed between the two. The calculated cell is nearly 4 copies of a smaller one, whose bands it folds together, so the least direct gap here may be an indirect gap of that smaller cell.", "The transition across r²SCAN's least direct gap, at Γ in this cell's folded zone, is weak: its Kane energy 2|p|²/m is 0.07 eV, as a mean over polarisations (0.11 across c and 0.00 along c). That is summed over the 2 transitions within about 0.03 eV of the lowest. The first transition at that point whose mean Kane energy is 1 eV or more lies 0.21 eV higher.", "Some polarisation reaches 1 per μm at 3.42 eV, and at 3.52 eV all of them do, a spread of 0.09 eV. By axis, it is first reached at 3.42 eV across c and 3.52 eV along c.", "Up to 10 eV, the mean ε₂, smoothed by 0.1 eV, has peaks of 12 at 4.9 eV and 8.8 at 7.0 eV.", "Sunlight (AM1.5G) offers 3.3 mA/cm² above the band gap of 2.77 eV, of which a film 500 nm thick on a mirror, with no reflection at its front, absorbs 0.6 by direct transitions. With only the radiative loss of a perfect absorber with that gap, a film's efficiency would be 1.3%.", "Spin–orbit coupling, which is left out, narrows the band gap by an estimated 0.15 eV, and may move the onsets by as much. The Abbe number would be lower, with the edge so near to blue light.", "The remaining notes are on the crystal's structure and ground state.", "The ground state's band edges weren't searched for again with spin–orbit coupling, so its gap with that may be too wide."]}, "run_times": {"this_property": ["Our DFT code, HSE06 single point with band energies (16 atoms, 3×3×3 k-mesh, bands at 4 k-points): 2.4 min on 16 vCPUs (Intel Xeon).", "Our DFT code, r²SCAN single point with independent-particle optics (16 atoms, 4×4×4 k-mesh, 133 bands, k·p interpolation between the k-points): 1.8 min on 4 vCPUs (Intel Xeon).", "Our DFT code, r²SCAN single point with independent-particle optics (16 atoms, 4×4×4 k-mesh, 1 k-point for the optics, 45 empty bands): 22 s on 4 vCPUs (Intel Xeon).", "Together these used 47 vCPU-minutes."]}}